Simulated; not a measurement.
{"formula": "CuTe2", "space_group": "Pnnm", "property": "electric field gradients and quadrupole couplings", "method": {"name": "r²SCAN+rVV10", "program": "dft", "known_error": "In our tests on 74 crystals, 83 quadrupole couplings of various elements lay typically 10% from the measured ones, and within 25% four times in five, though small ones can be far off."}, "notes": ["The gradients are for atoms at rest. Vzz is the tensor's principal value of largest size. A coupling is the size of eQVzz/h, for the isotope's tabulated quadrupole moment Q (Stone, IAEA, INDC(NDS)-0833, 2021).", "Spin–orbit coupling is left out, which can move the gradients at and beside Te. In our tests it moved some heavy elements' by next to nothing, and Bi's in Bi₂Se₃ by over half."], "caution": "Some of these results are doubtful; see the notes after them.", "values": {"sites": {"Cu": {"Vzz_1e21_V_per_m2": -0.89, "asymmetry": 0.27, "Vzz_axis": "at 75° to its shortest bond (to Te)", "isotope": "63Cu", "quadrupole_coupling_size_MHz": 4.74, "highest_NQR_line_MHz": 2.4}, "Te": {"Vzz_1e21_V_per_m2": 45.5, "asymmetry": 0.25}}}, "structure": {"cell": {"a": 5.515, "b": 6.674, "c": 4.004}, "sites": [["Cu", "2a", 0, 0, 0], ["Te", "4g", 0.1977, 0.3734, 0]], "relaxed_in": "r²SCAN+rVV10", "starting_structure": "a calculated one from the Alexandria database"}, "ground_state": {"method": "r²SCAN+rVV10", "program": "dft", "energy_above_hull_meV_per_atom": 24, "magnetic_order": "none"}, "notes_on_the_results": {"notes": ["By Löwdin's projections, Cu's d orbitals hold 9.73 electrons, and dxy + dx²−y² − (dxz + dyz)/2 − dz² is −0.02, with z along the axis of Vzz. These counts move charge from anions to cations, so they compare only between sites with like neighbours, and to about 0.03 electron. A positive imbalance makes Vzz more positive, but uneven p orbitals, which aren't counted, often outweigh it.", "At Te, a coarser mesh of k-points may change the gradient by up to a quarter, or by 0.04 × 10²¹ V/m² where it is small.", "The remaining notes are on the crystal's structure and ground state.", "Another structure of this formula, one built by analogy with a form of AuTe₂, in space group P2/c, lies 8 meV per atom below the crystal."]}, "run_times": {"this_property": ["r²SCAN+rVV10 single point with electric field gradients, 2 runs (6 atoms): 10 s (1,232 k-points) and 32 s (2,640 k-points) on 16 vCPUs.", "r²SCAN+rVV10 single point (6 atoms, 600 k-points): 36 s on 4 vCPUs (Intel Xeon).", "Together these used 14 vCPU-minutes."]}}